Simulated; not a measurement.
{"material": "amorphous SiO₂/largely crystalline HfO₂ with an oxide layer of 75% Ge and 25% Be", "family": "dipole layers between amorphous silica and largely crystalline hafnia", "design": {"dopant": "Ge", "codopant": "Be", "share": 25}, "added_cations_1e14_per_cm2": {"Be": 1.81, "Ge": 5.44}, "method": "Learned potentials made this structure. NEP89 quenched the two films, and PET-MAD relaxed them, and then, with every mass set to 25 u, melted the middle of the stack at 5000 K, held it at 3200 K for 4.5 ps, cooled it to 1400 K in 9 ps and then to 100 K, and relaxed it. r²SCAN at 500 eV (PAW, Γ point, dipole correction) then relaxed it for up to 12 steps, towards 0.12 eV/Å. Atoms tagged 0 stayed where the potentials put them, and those tagged 2 moved as one body. The undoped stacks' and crystalline oxides' values were calculated beforehand in the DFT code, with the same PAW files. A threshold shift is the vacuum step of a blank, which is the same stack with a layer of HfO₂, less this stack's.", "check_against_measurements": "This method missed its check: for six elements, differences between mean shifts were 0.32 V off, where 0.25 was allowed and predicting no change gives 0.44. That supports a large change's direction, and not its size. The other quantities are unchecked. No measured shift was compared for Be. No measured shift was compared for Ge.", "limits": "There is no silicon channel, gate metal or fixed charge, and the layer was put at the interface by hand. The potentials have no explicit long-range electrostatics. PET-MAD's energies favour large dipoles more than r²SCAN's do, so it probably exaggerates differences between layers. The slab's free faces can set its gap. The melt's height is fixed by an assumed volume for each oxide, which the added thickness mostly repeats.", "note": "This is one small glass. Its step scatters from glass to glass by 0.6 to 1.2 V, depending on the layer, so only the mean of many is a prediction. A state's shares are as the DFT code divides it among the atoms, and another division would give other shares.", "zero_of_the_shifts": "The blank only adds HfO₂ to HfO₂, which should shift nothing, yet its vacuum step lies 0.26 ± 0.05 V from that of the stack with no layer, for an unknown cause. So the zero of these shifts is unsure by about that much, and those from the blank were mostly more negative than the measured ones. This layer's mean shift is negative from the blank and positive from the stack with no layer, so the calculation doesn't show which way it moves a threshold.", "threshold_shift_of_all_cells_V": {"mean": -0.013, "standard_error": 0.083, "cells": 125, "mean_from_the_stack_with_no_layer": 0.26}, "r2SCAN": {"vacuum_step_hafnia_less_silica_eV": -2.138, "slab_gap_eV": 4.035, "highest_filled_state_shares": {"O": 0.95, "Si": 0.03, "Hf": 0.0, "Ge": 0.0, "Be": 0.02}, "lowest_empty_state_shares": {"O": 0.58, "Si": 0.02, "Hf": 0.1, "Ge": 0.28, "Be": 0.02}, "threshold_shift_V": 1.131, "largest_force_left_eV_per_angstrom": 0.116, "dopants": {"Be": {"effective_coordination_number": 2.54, "oxygen_bond_angstrom": 1.554, "share_of_its_oxygens_on_Si": 0.4, "share_of_its_oxygens_on_Hf": 0.4}, "Ge": {"effective_coordination_number": 3.96, "oxygen_bond_angstrom": 1.759, "share_of_its_oxygens_on_Si": 0.33, "share_of_its_oxygens_on_Hf": 0.28}}, "Si_O_Si_bridges": 43, "oxygens_on_one_Si": 10, "O_O_bonds": 0}, "structure_from_the_learned_potentials": {"cell_angstrom": [10.5, 10.5, 29.0], "elements": "O Si O Si O O O O O O Si O Si O O O O Si O Si O O O Si O O Si O O O O Si Si Si O O Si O Si O O O O O O O Si Si Si O Si O Si Si O Si O O O O Si O Si Si O O O O O O Si O O Hf O O Hf Hf Hf Hf O Hf O O Hf O Hf Hf Hf Hf O Hf O O O Hf O O Hf Hf O O O O O O O O O O O Hf Hf O O O O O Hf O Hf Hf O Hf Hf O O O Hf O O O O O O O Hf O O O O O O O O O O O Ge O O O O Ge O Ge Be O O Ge O O Ge Ge O Be", "tags": "0111001110100100101001000110011000001110001100011101000001111011111110112112122221121222211112211221122221221212112122212112111222211211111212111111111111111111111111", "positions_angstrom": [[3.092, 1.121, 7.719], [6.504, 1.682, 13.545], [5.212, 6.303, 9.911], [5.445, 7.833, 10.445], [2.183, 6.984, 5.928], [3.866, 6.94, 7.968], [1.801, 2.436, 9.413], [0.289, 6.862, 10.853], [2.899, 0.546, 11.724], [9.058, 6.115, 8.637], [3.378, 10.054, 10.488], [5.565, 9.463, 7.561], [1.804, 0.98, 8.684], [0.388, 4.574, 9.658], [3.583, 2.873, 5.905], [0.832, 9.074, 6.566], [9.154, 1.77, 10.619], [8.568, 6.41, 7.127], [2.054, 10.142, 9.548], [7.041, 9.083, 8.122], [3.903, 4.361, 8.202], [5.976, 0.582, 14.642], [1.005, 6.893, 8.239], [4.42, 4.039, 6.688], [9.868, 6.897, 6.237], [5.903, 7.665, 11.948], [5.445, 1.516, 10.623], [9.535, 0.22, 5.558], [8.294, 2.97, 8.188], [10.045, 3.52, 12.574], [3.943, 8.538, 10.568], [8.001, 0.454, 6.091], [0.483, 0.132, 6.293], [3.167, 1.306, 6.114], [6.786, 10.088, 5.353], [8.024, 4.979, 6.504], [1.768, 3.89, 10.162], [6.012, 5.669, 13.71], [5.686, 4.54, 14.815], [7.524, 7.674, 7.368], [7.779, 2.079, 5.912], [0.487, 0.898, 7.74], [6.654, 8.643, 9.656], [6.477, 4.811, 16.171], [7.997, 10.326, 7.62], [5.934, 3.531, 6.894], [3.774, 6.914, 6.324], [8.026, 2.617, 9.736], [3.145, 2.167, 11.915], [1.984, 7.965, 12.885], [7.532, 3.424, 6.836], [2.785, 5.212, 10.112], [3.947, 5.738, 9.075], [5.308, 9.598, 5.964], [4.627, 8.132, 5.612], [0.841, 7.464, 6.716], [4.285, 0.281, 5.546], [4.319, 2.656, 10.883], [7.847, 3.67, 11.02], [5.956, 1.149, 12.113], [8.81, 2.696, 11.976], [4.343, 5.45, 5.86], [0.044, 6.175, 9.405], [5.951, 7.268, 13.487], [6.607, 1.863, 9.597], [8.926, 9.65, 15.367], [0.598, 5.813, 13.68], [1.991, 3.304, 11.699], [6.092, 3.125, 14.134], [1.712, 0.873, 5.481], [8.198, 8.233, 15.216], [4.036, 4.476, 15.1], [3.778, 3.17, 21.64], [6.731, 8.221, 18.189], [5.304, 0.042, 17.299], [8.978, 8.417, 23.595], [1.364, 8.472, 18.334], [10.275, 3.166, 23.223], [2.364, 8.418, 22.122], [5.027, 3.166, 23.224], [6.499, 10.166, 21.833], [6.6, 1.485, 18.206], [9.247, 3.896, 15.111], [9.028, 6.665, 21.637], [9.286, 10.148, 19.523], [8.978, 1.419, 23.595], [10.275, 6.665, 23.223], [10.276, 10.165, 23.224], [7.612, 1.416, 22.119], [1.467, 5.098, 18.136], [2.449, 3.219, 18.11], [3.994, 3.198, 19.503], [0.975, 5.16, 16.162], [9.027, 10.165, 21.638], [3.729, 8.419, 23.598], [6.532, 4.978, 18.174], [10.458, 8.475, 19.824], [3.729, 4.923, 23.599], [2.363, 4.919, 22.123], [4.046, 6.684, 19.522], [2.665, 6.745, 18.06], [0.92, 4.916, 23.645], [3.729, 1.419, 23.597], [8.979, 4.918, 23.596], [1.25, 6.668, 21.834], [0.137, 10.188, 17.934], [9.029, 3.166, 21.636], [6.172, 8.415, 23.643], [7.88, 1.482, 19.852], [6.5, 3.166, 21.834], [1.409, 2.999, 14.695], [5.026, 10.165, 23.224], [1.379, 1.372, 18.344], [7.939, 8.412, 19.949], [6.171, 1.416, 23.646], [7.884, 10.106, 17.983], [1.25, 3.166, 21.836], [1.25, 10.168, 21.835], [7.613, 4.916, 22.119], [8.103, 1.867, 13.194], [2.362, 1.418, 22.123], [9.324, 6.663, 19.534], [0.17, 6.849, 17.97], [7.612, 8.417, 22.12], [3.98, 10.192, 19.521], [10.461, 4.825, 19.49], [5.393, 6.663, 17.99], [3.778, 10.168, 21.639], [5.026, 6.666, 23.223], [6.499, 6.666, 21.832], [3.779, 6.669, 21.639], [5.137, 4.906, 19.734], [5.174, 1.309, 19.676], [0.921, 8.417, 23.647], [8.025, 1.488, 16.384], [5.465, 3.122, 18.017], [9.28, 3.189, 19.588], [2.66, 4.97, 19.965], [10.43, 2.731, 17.554], [0.921, 1.416, 23.647], [2.629, 8.454, 19.981], [6.171, 4.915, 23.645], [5.162, 8.592, 19.518], [2.632, 1.427, 19.981], [2.625, 10.206, 18.019], [10.454, 1.449, 19.794], [7.379, 7.944, 13.852], [6.981, 8.2, 16.274], [9.028, 2.91, 16.494], [1.738, 7.871, 15.618], [7.919, 4.836, 20.011], [9.34, 7.064, 15.396], [3.632, 1.818, 16.089], [0.193, 4.093, 14.078], [3.678, 2.235, 13.422], [0.507, 6.629, 15.343], [0.996, 7.002, 12.187], [7.933, 6.563, 18.142], [3.288, 9.932, 14.939], [3.15, 2.996, 14.879], [8.049, 3.433, 17.918], [4.694, 0.292, 9.913], [4.568, 0.362, 15.689], [2.926, 8.332, 14.292], [4.57, 7.722, 14.252], [8.433, 10.483, 16.482]]}, "structure_after_r2SCAN": {"cell_angstrom": [10.5, 10.5, 29.0], "elements": "O Si O Si O O O O O O Si O Si O O O O Si O Si O O O Si O O Si O O O O Si Si Si O O Si O Si O O O O O O O Si Si Si O Si O Si Si O Si O O O O Si O Si Si O O O O O O Si O O Hf O O Hf Hf Hf Hf O Hf O O Hf O Hf Hf Hf Hf O Hf O O O Hf O O Hf Hf O O O O O O O O O O O Hf Hf O O O O O Hf O Hf Hf O Hf Hf O O O Hf O O O O O O O Hf O O O O O O O O O O O Ge O O O O Ge O Ge Be O O Ge O O Ge Ge O Be", "tags": "0111001110100100101001000110011000001110001100011101000001111011111110112112122221121222211112211221122221221212112122212112111222211211111212111111111111111111111111", "positions_angstrom": [[3.092, 1.121, 7.719], [6.512, 1.834, 13.537], [5.204, 6.317, 9.925], [5.424, 7.868, 10.412], [2.183, 6.984, 5.928], [3.866, 6.94, 7.968], [1.8, 2.432, 9.426], [0.289, 6.903, 10.838], [2.91, 0.564, 11.748], [9.058, 6.115, 8.637], [3.368, 10.07, 10.499], [5.565, 9.463, 7.561], [1.804, 0.98, 8.684], [0.389, 4.592, 9.656], [3.583, 2.873, 5.905], [0.832, 9.074, 6.566], [9.139, 1.828, 10.627], [8.568, 6.41, 7.127], [2.042, 10.159, 9.567], [7.041, 9.083, 8.122], [3.903, 4.361, 8.202], [5.989, 0.769, 14.673], [1.005, 6.893, 8.239], [4.42, 4.039, 6.688], [9.868, 6.897, 6.237], [5.877, 7.818, 11.923], [5.432, 1.555, 10.629], [9.535, 0.22, 5.558], [8.294, 2.97, 8.188], [10.038, 3.659, 12.489], [3.912, 8.547, 10.522], [8.001, 0.454, 6.091], [0.483, 0.132, 6.293], [3.167, 1.306, 6.114], [6.786, 10.088, 5.353], [8.024, 4.979, 6.504], [1.761, 3.897, 10.156], [6.003, 5.823, 13.614], [5.674, 4.722, 14.735], [7.524, 7.674, 7.368], [7.779, 2.079, 5.912], [0.487, 0.898, 7.74], [6.65, 8.665, 9.649], [6.453, 5.075, 16.086], [7.997, 10.326, 7.62], [5.934, 3.531, 6.894], [3.774, 6.914, 6.324], [7.999, 2.64, 9.728], [3.128, 2.192, 11.916], [2.03, 8.12, 12.805], [7.532, 3.424, 6.836], [2.788, 5.212, 10.112], [3.947, 5.738, 9.075], [5.308, 9.598, 5.964], [4.627, 8.132, 5.612], [0.841, 7.464, 6.716], [4.285, 0.281, 5.546], [4.299, 2.688, 10.884], [7.803, 3.725, 10.983], [5.969, 1.247, 12.127], [8.799, 2.799, 11.945], [4.343, 5.45, 5.86], [0.043, 6.193, 9.401], [5.95, 7.426, 13.451], [6.584, 1.886, 9.588], [8.902, 9.956, 15.237], [0.587, 6.02, 13.603], [1.971, 3.322, 11.702], [6.084, 3.282, 14.113], [1.712, 0.873, 5.481], [8.203, 8.517, 15.136], [4.028, 4.647, 15.007], [3.853, 3.537, 21.566], [6.772, 8.586, 18.132], [5.313, 0.328, 17.304], [9.054, 8.783, 23.521], [1.401, 8.818, 18.277], [10.351, 3.532, 23.149], [2.439, 8.785, 22.048], [5.103, 3.533, 23.15], [6.574, 10.533, 21.759], [6.626, 1.816, 18.142], [9.264, 4.194, 15.018], [9.103, 7.032, 21.563], [9.343, 10.507, 19.441], [9.053, 1.785, 23.521], [10.35, 7.032, 23.149], [10.352, 10.532, 23.15], [7.688, 1.783, 22.045], [1.525, 5.459, 18.077], [2.49, 3.573, 18.049], [4.041, 3.55, 19.426], [0.988, 5.44, 16.134], [9.103, 10.532, 21.564], [3.805, 8.786, 23.524], [6.57, 5.331, 18.075], [10.504, 8.831, 19.757], [3.804, 5.289, 23.525], [2.438, 5.286, 22.049], [4.102, 7.046, 19.445], [2.724, 7.103, 17.985], [0.995, 5.283, 23.571], [3.804, 1.786, 23.523], [9.054, 5.284, 23.522], [1.326, 7.035, 21.76], [0.173, 10.534, 17.861], [9.104, 3.533, 21.562], [6.247, 8.782, 23.569], [7.935, 1.84, 19.762], [6.576, 3.532, 21.76], [1.393, 3.234, 14.646], [5.102, 10.532, 23.15], [1.43, 1.714, 18.256], [7.992, 8.776, 19.881], [6.246, 1.782, 23.572], [7.93, 10.444, 17.901], [1.325, 3.533, 21.762], [1.325, 10.535, 21.761], [7.689, 5.283, 22.045], [8.11, 2.019, 13.2], [2.438, 1.784, 22.049], [9.367, 6.996, 19.461], [0.224, 7.181, 17.936], [7.688, 8.783, 22.046], [4.035, 10.541, 19.437], [10.516, 5.154, 19.416], [5.443, 7.022, 17.916], [3.853, 10.534, 21.565], [5.102, 7.032, 23.149], [6.574, 7.032, 21.758], [3.854, 7.036, 21.565], [5.189, 5.26, 19.641], [5.238, 1.653, 19.623], [0.996, 8.783, 23.573], [8.04, 1.811, 16.307], [5.507, 3.453, 17.957], [9.331, 3.534, 19.502], [2.722, 5.335, 19.897], [10.453, 3.012, 17.461], [0.996, 1.782, 23.573], [2.681, 8.809, 19.911], [6.246, 5.282, 23.571], [5.213, 8.94, 19.477], [2.694, 1.774, 19.896], [2.66, 10.534, 17.952], [10.522, 1.803, 19.728], [7.375, 8.105, 13.815], [7.003, 8.547, 16.218], [9.052, 3.225, 16.412], [1.741, 8.088, 15.514], [7.981, 5.185, 19.934], [9.364, 7.366, 15.362], [3.58, 2.014, 16.074], [0.187, 4.294, 13.955], [3.657, 2.292, 13.428], [0.505, 6.858, 15.254], [1.019, 7.127, 12.149], [7.977, 6.922, 18.075], [3.309, 10.103, 14.923], [3.132, 3.17, 14.821], [8.101, 3.799, 17.824], [4.689, 0.314, 9.945], [4.55, 0.571, 15.673], [2.951, 8.514, 14.222], [4.585, 7.876, 14.249], [8.432, 10.792, 16.373]]}, "run_times": ["melt and quench of 2 cells with the learned potential PET-MAD, 64 runs (166 atoms): 2,776 to 7,722 s each on 4 vCPUs (AMD EPYC, Intel Xeon).", "r²SCAN relaxation, 128 runs (166 atoms): 108 to 814 s each on 16 vCPUs (AMD EPYC, Intel Xeon).", "HSE06 single point, 4 runs (166 atoms): 473 to 689 s each on 16 vCPUs (AMD EPYC)."]}